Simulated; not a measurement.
{"formula": "BaCdPoO", "space_group": "P6_3mc", "property": "refractive index and optical absorption", "method": {"name": "r²SCAN with spin–orbit coupling, by independent particles, with the shift that would give HSE06's gap without the coupling, and without excitons, local fields or phonons", "program": "dft", "known_error": "In our tests it missed 15 measured gaps of compounds of Tl, Pb or Bi by 0.4 eV on average, mostly too low, and eight refractive indices were 4% too high."}, "notes": ["Each transition is smeared by 0.1 eV, which limits how well an onset is placed.", "The remaining notes are on the crystal's structure and ground state.", "Nearly all the compounds of Po from which the hull is built are copies of like elements' compounds, so a missing competing phase is likelier than usual.", "The ground state's two gaps alone don't show whether spin–orbit coupling has inverted the bands.", "Without spin–orbit coupling, the gap in r²SCAN+rVV10 of a compound of Pb, Bi or Po can be far wider than the real one, as it is in PbTe and Bi₂Te₃.", "With spin–orbit coupling a gap in r²SCAN+rVV10 is usually too narrow, unless the bands are inverted, so it needn't be nearer the real one than the gap without."], "caution": "Some of these results are doubtful; see the notes after them.", "structure": {"cell": {"a": 4.485, "c": 13.328}, "sites": [["Ba", "2b", "1/3", "2/3", 0], ["Cd", "2a", 0, 0, 0.1988], ["Po", "2b", "1/3", "2/3", 0.2942], ["O", "2a", 0, 0, 0.0395]], "relaxed_in": "r²SCAN+rVV10", "starting_structure": "a guess, made by putting other elements into another crystal's structure, with its cell estimated from like compounds, by learned potentials and a fit to DFT's volumes"}, "values": {"refractive_index_at_long_wavelengths": 2.63, "electronic_permittivity": 6.92, "refractive_index_at_589_nm": 2.69, "refractive_index_at_589_nm_by_polarisation": {"across c": 2.74, "along c": 2.59}, "birefringence_at_long_wavelengths": 0.356, "birefringence_at_589_nm": 0.147, "abbe_number": null, "onset_of_direct_absorption_at_1_per_μm_eV": 0.94, "onset_above_band_gap_eV": 0.05, "onset_of_direct_absorption_at_10_per_μm_eV": 2.88, "direct_absorption_at_589_nm_per_μm": 7.1, "efficiency_of_an_ideal_solar_cell_0.5_μm_thick_by_direct_absorption_percent": 27.2}, "ground_state": {"method": "r²SCAN+rVV10", "program": "dft", "energy_above_hull_meV_per_atom": 0, "magnetic_order": "none"}, "notes_on_the_results": {"notes": ["Every transition is moved up by 0.29 eV, which without the coupling would make the least direct gap 1.56 eV, as in HSE06. The coupling narrows r²SCAN's least direct gap by 0.66 eV, to 0.62 eV, which the shift makes 0.90 eV. It narrows r²SCAN's band gap by 0.67 eV, and the same change turns the 1.56 eV in HSE06 into 0.89 eV.", "Some polarisation reaches 1 per μm at 0.91 eV, and at 1.78 eV all of them do, a spread of 0.87 eV. By axis, it is first reached at 0.91 eV across c and 1.78 eV along c.", "Up to 8 eV, the mean ε₂, smoothed by 0.1 eV, has peaks of 8.0 at 3.6 eV, 7.6 at 4.4 eV and 7.6 at 5.4 eV.", "Light of 589 nm lies above the direct gap, so the index there is the real part of a complex one, which we haven't tested and which can change fast with the wavelength. The mean index rises by 0.0720 from 656 to 486 nm, for an Abbe number of 23.5, which doesn't count, since the crystal absorbs at or near those wavelengths.", "Sunlight (AM1.5G) offers 52.1 mA/cm² above the band gap of 0.89 eV, of which a film 500 nm thick on a mirror, with no reflection at its front, absorbs 49.1. With only the radiative loss of a perfect absorber with that gap, a film's efficiency would be 27.2%.", "Without the coupling, by the same functional and shift, absorption would reach 1 per μm at 1.60 eV, which is 0.04 eV above its band gap of 1.56 eV; the spread between polarisations would be 0.91 eV; at 589 nm the absorption would be 4.8 per μm and the index 2.81; a film's efficiency would be 29.3%.", "HSE06's own gap with the coupling is 0.79 eV, where this spectrum takes 0.89."]}, "run_times": {"this_property": ["r²SCAN single point, 2 runs (8 atoms): 10 s (50 k-points) and 19 s (243 k-points) on 4 vCPUs (Intel Xeon).", "r²SCAN single point with band energies, 2 runs (8 atoms, 50 k-points): 10 s (bands at 3 k-points) and 29 s (bands at 45 k-points) on 4 vCPUs (Intel Xeon).", "HSE06 single point (8 atoms, 72 k-points): 21 s on 16 vCPUs (Intel Xeon).", "r²SCAN+SOC single point with band energies (8 atoms, 50 k-points, with a search for the band edges over many further k-points): 1.8 min on 16 vCPUs (Intel Xeon).", "r²SCAN+SOC single point with independent-particle optics (8 atoms, 192 k-points, 12,288-point k-mesh for the optics, 104 empty bands): 38 min on 32 vCPUs (Intel Xeon).", "r²SCAN single point with independent-particle optics (8 atoms, 192 k-points, 12,288-point k-mesh for the optics, 52 empty bands): 6.6 min on 16 vCPUs (Intel Xeon).", "r²SCAN single point with independent-particle optics (8 atoms, 147 k-points, 52 empty bands, k·p interpolation between the k-points): 7.7 min on 4 vCPUs (Intel Xeon).", "Together these used 23 vCPU-hours."]}}